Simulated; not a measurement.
{"fragment": "C2H5", "formula": "C2H5", "covered_by": "(Cp)*, 3 in the cell, or 1.9 a nm²", "abbreviations": {"Cp": "cyclopentadienyl, C5H5"}, "face": "Ru(0001)", "about": "Part of a network of reactions for the thermal atomic layer deposition of Ru on itself. The slab was cut from the crystal at rev-vdW-DF2's lattice (a = 2.711, c = 4.276 Å), and is 6.4 Å thick, with its lowest 50% of atoms held. In rev-vdW-DF2's tests of this slab with Cl, CO and an adatom, a finer k-mesh than the energies' moved an energy of adsorption by up to 0.01 eV (0.5%), a wider cell (where the site was the same) by 0.01 eV (0.6%), and more held layers by 0.07 eV (3.3%), where the percentages are of those energies' mean size.", "method": "Plane-wave PAW DFT in our DFT code. rev-vdW-DF2 made the structures and vibrations, from starts that learned potentials proposed, and r²SCAN+rVV10, optB88-vdW and RPBE are single points on those structures. optB88-vdW is close kin to rev-vdW-DF2, so their agreement shows little. RPBE has no dispersion, so it binds large fragments too weakly, to the slab and to each other. A star marks what is adsorbed. Energies are electronic, with no zero-point energy unless they say so. PET-MAD ran with D3 dispersion. The slab is Ru100, with its lowest 50 atoms held, in a cell of 1.59 nm² by 22.5 Å, with a dipole correction. Its k-mesh is 2×2 shifted for structures and 3×3 shifted for energies, which are extrapolated from a Gaussian smearing of 0.2 eV. Each energy had a search for lower electronic states. rev-vdW-DF2's also tested for a magnet, and the other methods have spin only where it found one. In a bond or a structure the slab's atoms are marked (s) and the layer's (l), and z is from the slab's highest atom under the layer alone. Atoms count as bonded within 1.22 times the sum of their covalent radii plus 0.1 Å, and hollows of different stacking aren't told apart. Wavenumbers are with the slab held still, so by the reduced mass the stretch of a bond to one of its atoms is too low, by up to about half where that atom is much the lighter. The layer is held still too, so the stretch of a heavy atom's bond to one of its light atoms can be several times too low. The layer's copies are spectators, and whatever the equation names is added to them. Every structure has that same count, which stay whole on the slab but are arranged anew, and its energy is taken against the layer alone, as its own search arranged it, which needn't be the lowest way. What is added can squeeze the spectators into the rest of a small cell, which can cost more than on a wide face at this coverage. Only a metal atom that is added, bare or in a complex, may bond to spectators, and not if one of its ligands is their like. Any other bond to one counts as another species, and so as another step. Whether such a layer would form, or last at a process's temperature, isn't tested here.", "the_layer_alone_in_rev-vdW-DF2": {"copies_by_their_bonds": {"C to 1 Ru (×5)": 3}}, "known_errors": ["Against 9 binding energies of H, O and small molecules on Ru, Rh and Ir, derived from measurements, the mean absolute error was 0.33 eV (29% of the mean size) in rev-vdW-DF2, 0.49 (43%) in r²SCAN+rVV10, 0.33 (29%) in optB88-vdW and 0.29 (25%) in RPBE. In rev-vdW-DF2, all of them were too strong. RPBE's error is mostly that of NH₃ and two alkanes, which it binds too weakly or not at all. In rev-vdW-DF2, 7 differences between them of over 0.2 eV (0.61 on average) were 25% off, and 100% had the right sign. So rev-vdW-DF2 missed our pass mark (0.2 eV and 25%, with differences under 50% off and 85% right in sign). Trends between faces are barely tested. No measured case had a halogen, a precursor or a large ligand, or was on Mo or a compound.", "That check is of clean faces. Among spectators only two values were checked, water's binding among O on Ru and CO's barrier to burning among O on Rh (with 0.44 of a layer, against the measured 0.5), and the mean absolute error was 0.18 eV (20% of the mean size) in rev-vdW-DF2, 0.33 (37%) in r²SCAN+rVV10, 0.18 (21%) in optB88-vdW and 0.27 (30%) in RPBE. These are too few for a pass.", "A lower arrangement may exist. A fragment that is no step's reactant has seldom had such a start.", "Of 161 random states and tops on covered faces, a search twice as long from another seed found one lower by over 0.1 eV for 29 (18%), by 1.12 eV at most, and only a higher one for 25. It found one for 1 of the 2 that had none.", "In 14 random cases with no spin in the narrower cells, VASP's r²SCAN+rVV10 gave the saddles' heights over their two ends within 0.008 eV of this program's on average (1.0% of their mean size), and 0.04 eV at worst."], "search": "The learned potential PET-MAD relaxed 73 starts, and then 32 changes to the lowest. Some were set aside, as a spectator broke up (7 starts); it bonded to a spectator (6 starts); it broke up (2 starts). Another learned potential relaxed the lowest again. DFT relaxed 4 of the proposed structures.", "reaction": "2 CH4(g) → C2H5* + 1.5 H2(g)", "its_energy_eV": {"covered": {"rev-vdW-DF2": 0.98, "r²SCAN+rVV10": 0.97, "optB88-vdW": 1.05, "RPBE": 1.98, "range": "1.01 eV, 81% of their mean size (0.08 eV without RPBE)", "signs": "agree"}, "clean": {"rev-vdW-DF2": 0.74, "r²SCAN+rVV10": 0.72, "optB88-vdW": 0.82, "RPBE": 1.64}}, "rise_from_the_clean_face_eV": {"rev-vdW-DF2": 0.24, "r²SCAN+rVV10": 0.25, "optB88-vdW": 0.22, "RPBE": 0.34, "range": "0.12 eV, 46% of their mean size (0.03 eV without RPBE)", "signs": "agree"}, "in_rev-vdW-DF2": {"bonded": "C to 3 Ru; H to 1 Ru (×2)", "bonded_on_the_clean_face": "C to 3 Ru; H to 1 Ru (×2)", "bonds_to_the_slab_Å": {"C1–Ru(s)": [2.19, 2.36, 2.39], "H2–Ru(s)": [1.92], "H3–Ru(s)": [1.96]}, "own_bonds_Å": {"C1–H2": 1.17, "C1–H3": 1.16, "C1–C4": 1.54, "C4–H5": 1.1, "C4–H6": 1.1, "C4–H7": 1.1}, "bader_charge_e": -0.32, "bader_charges_e": {"C1": -0.3, "H2": -0.04, "H3": -0.04, "C4": 0.04, "H5": 0.01, "H6": 0.01, "H7": -0.01}, "work_function_eV": {"the_layer_alone": 3.97, "with_it": 3.79}, "wavenumbers_cm-1": "97 134 192 208 305 322 579 948 965 973 1149 1332 1337 1385 1428 1432 2245 2300 2898 2979 3020", "to_the_nearest_spectators_Å": ["H6–H(l) 2.29", "H2–H(l) 2.48", "H3–H(l) 3.03"], "structure_Å": "C1 0.00 0.00 1.65; H2 -1.10 -0.38 1.78; H3 -0.15 1.14 1.82; C4 0.68 -0.48 2.94; H5 0.78 -1.58 2.94; H6 1.69 -0.05 3.04; H7 0.10 -0.18 3.84; Ru(s) -1.45 -0.68 -0.09; Ru(s) 1.22 -0.68 -0.03; Ru(s) -0.07 1.65 -0.08; H(l) 3.40 1.28 2.30; H(l) -2.17 -2.46 2.56; H(l) -1.98 3.43 2.55"}, "notes": ["Some of the clean face's values are from a cell of another width."], "run_times": ["a search for a fragment's layers with the learned potential PET-MAD (180 atoms): 3,117 s on 16 vCPUs (AMD EPYC).", "anneals by molecular dynamics, and relaxations with a learned potential, and not DFT (130 atoms): 112 s on one shared H100.", "relaxations with a learned potential, and not DFT, 2 runs (130 to 137 atoms): 1 to 2 s each on one shared H100.", "rev-vdW-DF2 relaxation of a slab in our DFT code, 8 runs (130 to 137 atoms): 353 to 2,315 s each on 16 vCPUs (AMD EPYC, Intel Xeon).", "rev-vdW-DF2 single point on a slab in our DFT code, with a search for lower electronic states, 5 runs (130 to 137 atoms): 76 to 2,416 s each on 16 vCPUs (AMD EPYC, Intel Xeon).", "a search for a fragment's poses with the learned potential PET-MAD (107 atoms): 191 s on 16 vCPUs (AMD EPYC).", "a search for a fragment's poses among spectators with the learned potential PET-MAD (137 atoms): 580 s on 16 vCPUs (AMD EPYC).", "r²SCAN+rVV10 single point on a slab in our DFT code, with a search for lower electronic states, 2 runs (130 to 137 atoms): 433 to 480 s each on 16 vCPUs (AMD EPYC, Intel Xeon).", "optB88-vdW single point on a slab in our DFT code, with a search for lower electronic states, 2 runs (130 to 137 atoms): 105 to 132 s each on 16 vCPUs (AMD EPYC).", "RPBE single point on a slab in our DFT code, with a search for lower electronic states, 2 runs (130 to 137 atoms): 126 to 291 s each on 16 vCPUs (AMD EPYC, Intel Xeon).", "rev-vdW-DF2 force constants of an adsorbate by finite differences in our DFT code, 2 runs (137 atoms): 810 to 925 s each on 16 vCPUs (AMD EPYC, Intel Xeon)."]}